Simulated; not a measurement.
{"formula": "SrCO3", "space_group": "Pnma", "property": "relaxed structure and ground state", "method": {"name": "r²SCAN+D4", "program": "dft", "in_general": "The crystal is relaxed with density functional theory in a plane-wave PAW code, using r²SCAN+D4, with spin. That is r²SCAN, a meta-GGA functional, with the D4 correction for dispersion forces. DFT starts from a learned potential's guess (PET-MAD or PET-OMat) where that lies near the starting structure, and from the starting structure too where the guess goes far. A few collinear magnetic orders are tried wherever a moment survives, and the relaxation keeps the starting symmetry unless such an order lowers it. All this is at 0 K, for perfectly ordered crystals, without zero-point energy, spin–orbit coupling or a Hubbard U. D4 adds an attraction between pairs of atoms, whose strength goes by their elements, their numbers of neighbours and their estimated charges, and a term for triples. For many elements the pairs' strength can change abruptly with the number of neighbours, which put steps of up to 40 meV per atom in the energies of their measured crystals as we scaled the cells. Such steps turned up with Be, Na, Mg, K, Ca, Cr, Mn, Fe, Co, Ni, Rb, Sr, Tc, Ru, Pd, In, Sn, Cs, Ba, Eu, Re, Os, Tl and Pb, though seldom with some of them. Smaller ones, of up to about 7 meV per atom, also turned up with some of the other elements, most often Mo and W."}, "notes": ["The dispersion term of r²SCAN+D4 can change abruptly with an atom's number of neighbours. As we scaled measured crystals' cells, this put steps of up to 14 meV per atom in the energies of some with Sr. We didn't check this crystal or its elements' references for such a step. One could make its cell and energy wrong."], "values": {"volume_Å3_per_atom": 12.78, "density_g_per_cm3": 3.84, "formation_energy_eV_per_atom": -2.492, "band_gap_eV": 5.14, "least_direct_gap_eV": 5.16, "magnetic_order": "none"}, "structure": {"cell": {"a": 5.959, "b": 5.105, "c": 8.405}, "sites": [["Sr", "4c", 0.243, 0.25, 0.0836], ["C", "4c", 0.0879, 0.25, 0.7411], ["O", "4c", 0.0977, 0.25, 0.5884], ["O", "8d", 0.0883, 0.0318, 0.8181]], "relaxed_in": "r²SCAN+D4", "starting_structure": "a measured one from the Crystallography Open Database", "before_relaxation": {"space_group": "Pnma", "cell": {"a": 6.02, "b": 5.093, "c": 8.376}, "sites": [["Sr", "4c", 0.2417, 0.25, 0.0841], ["C", "4c", 0.08, 0.25, 0.742], ["O", "4c", 0.095, 0.25, 0.587], ["O", "8d", 0.088, 0.031, 0.819]]}}, "measured": ["Measured at an unlisted temperature: a = 6.020 Å, b = 5.093 Å and c = 8.376 Å (Pannhorst and Löhn, Zeitschrift für Kristallographie 131, 455, 1970; COD 9008198). The relaxed volume is 0.4% smaller. In the measured cell, the relaxed fractional coordinates put every atom within 0.05 Å of its measured place."], "notes_on_the_results": {"notes": ["Relaxed SrCO₃: space group Pnma, 20 atoms in the primitive cell, 12.78 Å³ per atom, 3.84 g/cm³", "Neighbours: Sr has 9 O at 2.56 to 2.72 Å. C has 3 O (1 at 1.28 and 2 at 1.29 Å). O1 has 1 C at 1.28 Å and 3 Sr (1 at 2.56 and 2 at 2.72 Å). O2 has 1 C at 1.29 Å and 3 Sr (1 at 2.58, 1 at 2.64 and 1 at 2.66 Å). The shortest Sr–C distance is 3.02 Å.", "Formation energy: −2.492 eV per atom, from fcc Sr (space group Fm-3m, ferromagnetic in r²SCAN+D4, unlike the real metal; the moments lower it by about 8 meV per atom), graphite (space group P6_3/mmc) and O₂ molecules.", "Magnetism: no moments survive from a start with parallel spins.", "Band gap (r²SCAN+D4): 5.14 eV, indirect, from the zone-boundary point k = (0.5, 0, 0) to Γ. The least direct gap is 5.16 eV, at Γ. Here k is in the reciprocal axes of the conventional cell."]}, "run_times": {"this_calculation": ["r²SCAN+D4 single point, 2 runs (20 atoms): 16 s (36 k-points, spin-polarised) and 26 s (160 k-points) on 4 vCPUs.", "r²SCAN+D4 relaxation (20 atoms, 36 k-points, 8 steps): 85 s on 4 vCPUs (Intel Xeon).", "r²SCAN+D4 single point with band energies (20 atoms, 36 k-points, bands at 71 k-points): 5 s on 16 vCPUs (AMD EPYC).", "r²SCAN+D4 single point with band energies (20 atoms, 36 k-points, bands at 15 k-points): 7 s on 4 vCPUs (AMD EPYC).", "Together these used 10 vCPU-minutes."]}}